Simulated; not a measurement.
{"formula": "Y11Ir4In9", "space_group": "Cmmm", "property": "Bader charges", "method": {"name": "r²SCAN, with Bader's analysis of the density", "program": "our DFT code", "known_error": "In our tests on over 100 crystals, our DFT code's and VASP's mean charges of an element differed by 0.01 e in the median, and by about 0.3 e at most, in perchlorates, where our DFT code's match a calculation with all the electrons."}, "notes": ["Sites are numbered by element in the order of the structure's list, and are given only where an element's atoms differ by 0.05 e or more.", "A Bader charge is not an oxidation state: in a salt it's usually smaller, and in an alloy it also counts how the atoms share the space.", "Our own script averages the atoms' charges, and gives any maximum of the density on a bond between two like atoms of a non-metal or metalloid to those atoms.", "Electrons between the atoms, as in an electride, count as an atom's unless the density has a maximum there.", "The values leave out spin–orbit coupling."], "structure": {"cell": {"a": 14.545, "b": 21.767, "c": 3.693}, "sites": [["Y", "2a", 0, 0, 0], ["Y", "4g", 0.3118, 0, 0], ["Y", "4i", 0, 0.1633, 0], ["Y", "4i", 0, 0.3753, 0], ["Y", "8p", 0.2463, 0.1689, 0], ["Ir", "8q", 0.1541, 0.3982, 0.5], ["In", "2c", 0.5, 0, 0.5], ["In", "8q", 0.1041, 0.2645, 0.5], ["In", "8q", 0.1464, 0.0709, 0.5]], "relaxed_in": "r²SCAN", "starting_structure": "a calculated one from the Alexandria database"}, "values": {"mean_charges_e": {"Y": 1.55, "Ir": -2.02, "In": -0.99}, "charges_of_unlike_sites_e": {"Y1": 1.42, "Y2": 1.67, "Y3": 1.41, "Y4": 1.68, "Y5": 1.52, "In1": -0.54, "In2": -1.05, "In3": -1.05}, "mean_basin_volumes_Å3": {"Y": 16.9, "Ir": 28.6, "In": 31.6}}, "ground_state": {"method": "r²SCAN", "program": "our DFT code", "energy_above_hull_meV_per_atom": 0, "magnetic_order": "none"}, "run_times": {"this_property": ["Our DFT code, r²SCAN single point with Bader charges (24 atoms, 168 k-points): 48 s on 16 vCPUs (Intel Xeon)."]}}